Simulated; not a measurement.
{"formula": "Ba2Zn2F9", "space_group": "Pnma", "property": "vacancy", "of": {"defect": "Ba vacancy", "site": ["Ba", "4c", 0.0373, 0.25, 0.2204], "charge": 0}, "method": {"name": "r²SCAN supercell, relaxed in a fixed cell", "program": "dft", "known_error": "In 25 pure metals the vacancy's energy was 0.3 eV from the measured one on average and up to 1.1 eV off; no alloy or metallic compound was checked, and of magnetic compounds only two oxides, whose O vacancies were 0.3 and 0.9 eV too high."}, "notes": ["It is in a ferromagnetic supercell of 104 atoms that repeats every 9.3 Å.", "In the compound the chemical potential of Ba is at most its element's, and wherever it is lower, the vacancy costs less by as much.", "An element's sites are numbered in the order in which the structure lists them.", "The remaining notes are on the crystal's structure and ground state.", "Without a U, r²SCAN can turn an insulating oxide or halide with moments into a metal.", "r²SCAN can give a metal moments that are too large, or that the real one lacks, and can choose the wrong order."], "caution": "The crystal's structure or ground state is in some doubt; see the notes after the results.", "structure": {"cell": {"a": 17.67, "b": 5.624, "c": 7.405}, "sites": [["Ba", "4c", 0.0373, 0.25, 0.2204], ["Ba", "4c", 0.2818, 0.25, 0.4403], ["Zn", "4c", 0.0848, 0.25, 0.7391], ["Zn", "4c", 0.3708, 0.25, 0.9135], ["F", "4c", 0.1918, 0.25, 0.7311], ["F", "4c", 0.2856, 0.25, 0.0722], ["F", "4c", 0.4706, 0.25, 0.7641], ["F", "8d", 0.0757, 0.5012, 0.5525], ["F", "8d", 0.0809, 0.0004, 0.9228], ["F", "8d", 0.1671, 0.5008, 0.2587]], "relaxed_in": "r²SCAN", "starting_structure": "a guess, made by putting other elements into another crystal's structure, and relaxing or resizing it with learned potentials"}, "values": {"formation_energy_with_its_atom_put_in_its_element_eV": 13.66, "the_same_with_no_atom_moved_eV": 14.37, "element_as": "bcc Ba (space group Im-3m)", "change_of_net_moment_muB": 2.0}, "ground_state": {"method": "r²SCAN", "program": "dft", "energy_above_hull_meV_per_atom": 0, "magnetic_order": "ferromagnetic", "kind_of_order_is_decided_in_this_method": false}, "notes_on_the_results": {"notes": ["Of the sites that DFT relaxed, the cheapest is Ba1.", "Relaxing moves the nearest atoms: 12 F by 0.04 to 0.18 Å outwards.", "A learned potential (PET-OMat) gave DFT its first guesses, and found no other low minimum by pushing the atoms around this vacancy. Also relaxed: Ba2, 0.72 eV higher (its largest move is F's 0.31 Å). That comparison is only on the relaxation's coarser k-points.", "The remaining notes are on the crystal's structure and ground state.", "The magnetic order is undecided, since the lowest states are too close to rank with confidence.", "The ground state's Fermi level lies about 0.2 eV below a gap of about 6.3 eV, with 4 holes between them for every 52 atoms."]}, "run_times": {"this_property": ["The learned potential PET-OMat, relaxations of a supercell with a vacancy (103 atoms, 2 defect positions): 2.5 min on 16 vCPUs (AMD EPYC).", "r²SCAN relaxation in a fixed cell, 4 runs (16 k-points, spin-polarised): from 99 s (103 atoms, 4 steps) to 2.6 min (104 atoms, 5 steps) on 16 vCPUs (AMD EPYC), summing to 8.6 min.", "r²SCAN single point, 5 runs (spin-polarised): from 86 s (52 atoms, 32 k-points) to 7.4 min (103 atoms, 96 k-points) on 16 vCPUs, summing to 15 min.", "Together these used 6.9 vCPU-hours.", "Its runs, timed or not, include those on the perfect crystal, but not any shared ones behind its element's energy."]}}